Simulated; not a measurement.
{"formula": "RhCu2Zn4", "space_group": "Cmmm", "property": "optical response and colour of a metal", "method": {"name": "r²SCAN", "program": "dft", "known_error": "In our tests on 21 metals, its reflectance near 633 nm missed the measured one by 4 percentage points in the median, but by 19 to 28 in copper, TiN and AuAl₂, and in an earlier test by 38 in VN."}, "notes": ["The spectrum is that of independent particles, without local fields or spin–orbit coupling. The free electrons' damping isn't calculated, but taken as 0.1 eV. The transitions between bands are smeared by 0.1 eV, and their lifetimes, which would smooth peaks and dips, are left out.", "A reflectance is a flat surface's at normal incidence, and the colour is that of its mirror reflection in daylight. They and ε are means over polarisations. The film is free-standing and has that mean ε, and the sunlight is AM1.5G. The sphere is far smaller than the wavelength, and a value for a range is a mean over photon energy.", "r²SCAN puts the filled d bands of Cu too high, so any transitions from them begin too low, in a true metal by some tenths of an eV.", "The lowest plasmon is taken as the first energy at which ε₁ rises through zero with an ε₂ under 2, or under 5 if that zero is sharp. The strongest peak of energy loss can lie far higher. Over 8 eV ε₁ often grazes zero, so the plasmon can be many eV wide, and another zero could have counted. Its energy hasn't been tested against measurement."], "structure": {"cell": {"a": 6.041, "b": 8.128, "c": 3.986}, "sites": [["Rh", "2a", 0, 0, 0], ["Cu", "4j", 0, 0.2257, 0.5], ["Zn", "4e", 0.25, 0.25, 0], ["Zn", "4h", 0.2881, 0, 0.5]], "relaxed_in": "r²SCAN", "starting_structure": "a calculated one from the Alexandria database"}, "values": {"unscreened_plasma_energy_of_free_electrons_eV": 5.53, "least_unscreened_plasma_energy_over_polarisations_eV": 5.16, "polarisation_of_plasmon_and_onset": "along c", "lowest_plasmon_eV": 13.72, "interband_onset_eV": null, "reflectance_percent": {"450 nm": 61, "550 nm": 68, "633 nm": 70, "650 nm": 70}, "permittivity_at_633_nm": {"ε1": -14, "ε2": 17}, "interband_ε2": {"0.5 eV": 76, "0.75 eV": 82, "1 eV": 46, "1.25 eV": 34, "1.5 eV": 26, "2 eV": 16, "3 eV": 7.6, "5 eV": 6.2}, "plasmonic_quality_−ε1/ε2_at_633_nm": 0.82, "colour_CIELAB": {"L*": 86, "a*": 0, "b*": 6, "C*": 6}, "sunlight_absorbed_by_an_opaque_piece_percent": 29, "daylight_through_a_10_nm_film_percent": 28, "width_of_hyperbolic_range_eV": 0.0, "absorption_of_a_small_sphere_in_water_um2_per_um3": {"400 to 700 nm": 21, "700 to 1350 nm": 3.3}, "mean_interband_ε2_from_800_to_2500_nm": 53}, "ground_state": {"method": "r²SCAN", "program": "dft", "energy_above_hull_meV_per_atom": 80, "magnetic_order": "none"}, "notes_on_the_results": {"notes": ["The free electrons' plasma energy is 5.53 eV (5.2 along a, 5.2 along b and 6.2 along c). The plasmon is given for light polarised along c, where the crystal conducts best. With the transitions between bands, the lowest plasmon lies at 13.72 eV, where that polarisation's ε₁ rises through zero and ε₂, with the free electrons' part, is 1.2.", "Up to 8 eV, the mean ε₂ of the transitions between bands has a local peak of 91 at 0.6 eV. For light polarised along c, the ε₂ of the transitions between bands is already over 1 at 0.3 eV, the lowest energy that is looked at, so no onset is given. A clear window, in which it stays under 1 just above the plasmon, is looked for only where the plasmon lies under 5 eV.", "At 633 nm, depending on the polarisation, it reflects 71% along a, 67% along b and 72% along c, a contrast of 5 points.", "The absorption of a small sphere of it in water has no strong, clear peak between 0.5 and 5 eV, but rises to 82 μm² per μm³ by 5 eV. The sphere's plasmon needs ε₁ near −3.5 and a small ε₂.", "From 3.82 eV to 4.02 eV, ε₁ is negative for one polarisation and positive for another. But to count as hyperbolic it has to be larger in size than ε₂ in both, and no such range is 0.05 eV wide. Within that stretch it comes nearest at 3.92 eV, where ε is −2.2 + 8.6i along a, 0.37 + 7.5i along b and −1.7 + 6.5i along c."]}, "run_times": {"this_property": ["r²SCAN single point with independent-particle optics (7 atoms, 588 k-points, 294-point k-mesh for the optics, 90 bands, k·p interpolation between the k-points): 77 s on 4 vCPUs (AMD EPYC)."]}}